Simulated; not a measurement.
{"series": "Core levels after adsorption of SiCl4 on the close-packed faces of bare metals", "what_changes": "the metal", "about": "These values are gathered from the members' own records, and the series may have further members that aren't given here. A pair of members is compared in the methods that have both. The methods disagree on it if two put it in opposite orders, each by more than any stated margin, and it's otherwise too close to tell if one is within that margin. Signs are counted likewise. A percentage is null where the mean size is within the margin. Agreement between methods doesn't show that they're right.", "quantities": [{"quantity": "Si 2p3/2 binding energy from the Fermi level, in eV", "methods_and_checks": ["Plane-wave PAW DFT in VASP 6.6.1, as the difference of total energies with and without a core hole, corrected on a surface for the hole's periodic images. Each functional takes the same structure, which r²SCAN+rVV10 in our DFT code relaxed, mostly from a learned potential's proposal. Each element's binding energies are tied to one measured line, so the functionals' agreement on their size shows little, and it's their changes between members that test them. The runs have a frozen core, and on our test molecules r²SCAN's 2p shifts of Al, Si, P and S were on average 6 to 7% larger than all-electron PySCF's, by up to 0.6 eV, and some metals' were off by as large a share or more. A small shift whose initial- and final-state parts nearly cancel can be off by a larger one. A member with unlike atoms of an element gives the sort that its note names. Unless the quantity names an element, that atom can be of another element from one member to the next, as the one that binds comes first. Outside metals each face has its own zero, its vacuum level, so a change of binding energy between faces includes that of their potentials, and spectra wouldn't show it as it stands. Members can differ in their site and coverage, and their own records have the known errors."], "members": [{"member": "bare Mo(110)", "note": "2p3/2 of Si in SiCl4, bonded to 4 Cl; its sort is unchecked against measurements", "r²SCAN": 103.28, "RPBE": 102.98, "PBEsol": 102.98}, {"member": "bare Ru(0001)", "note": "2p3/2 of Si in SiCl4, bonded to 4 Cl; its sort is unchecked against measurements", "r²SCAN": 103.34, "RPBE": 103.02, "PBEsol": 103.01}, {"member": "bare Rh(111)", "note": "2p3/2 of Si in SiCl4, bonded to 4 Cl; its sort is unchecked against measurements", "r²SCAN": 103.49, "RPBE": 103.18, "PBEsol": 103.12}, {"member": "bare W(110)", "note": "2p3/2 of Si in SiCl4, bonded to 4 Cl; its sort is unchecked against measurements", "r²SCAN": 103.29, "RPBE": 102.98, "PBEsol": 102.98}, {"member": "bare Ir(111)", "note": "2p3/2 of Si in SiCl4, bonded to 4 Cl, and to Ir of the surface; its sort is unchecked against measurements", "r²SCAN": 101.48, "RPBE": 101.4, "PBEsol": 101.42}], "agreement": {"margin": 0.1, "all methods": {"on_each_member's_sign": {"agree": 5, "disagree": 0}, "on_each_pair's_order": {"agree": 7, "disagree": 0, "too_close_to_tell": 3}}, "RPBE against r²SCAN": {"on_each_member's_sign": {"agree": 5, "disagree": 0}, "on_each_pair's_order": {"agree": 7, "disagree": 0, "too_close_to_tell": 3}, "mean_difference": -0.264, "mean_absolute_difference_as_percent_of_the_mean_size": 0.3, "mean_absolute_difference_in_changes_between_members_as_percent_of_their_mean_size": 12.0}, "PBEsol against r²SCAN": {"on_each_member's_sign": {"agree": 5, "disagree": 0}, "on_each_pair's_order": {"agree": 7, "disagree": 0, "too_close_to_tell": 3}, "mean_difference": -0.274, "mean_absolute_difference_as_percent_of_the_mean_size": 0.3, "mean_absolute_difference_in_changes_between_members_as_percent_of_their_mean_size": 15.9}}}, {"quantity": "shift from free SiCl4's Si bonded to 4 Cl, in eV", "methods_and_checks": ["Plane-wave PAW DFT in VASP 6.6.1, as the difference of total energies with and without a core hole, corrected on a surface for the hole's periodic images. Each functional takes the same structure, which r²SCAN+rVV10 in our DFT code relaxed, mostly from a learned potential's proposal. Each element's binding energies are tied to one measured line, so the functionals' agreement on their size shows little, and it's their changes between members that test them. The runs have a frozen core, and on our test molecules r²SCAN's 2p shifts of Al, Si, P and S were on average 6 to 7% larger than all-electron PySCF's, by up to 0.6 eV, and some metals' were off by as large a share or more. A small shift whose initial- and final-state parts nearly cancel can be off by a larger one. A member with unlike atoms of an element gives the sort that its note names. Unless the quantity names an element, that atom can be of another element from one member to the next, as the one that binds comes first. Outside metals each face has its own zero, its vacuum level, so a change of binding energy between faces includes that of their potentials, and spectra wouldn't show it as it stands. Members can differ in their site and coverage, and their own records have the known errors."], "members": [{"member": "bare Mo(110)", "note": "2p3/2 of Si in SiCl4, bonded to 4 Cl; counted from free SiCl4's Si bonded to 4 Cl; its sort is unchecked against measurements", "r²SCAN": -2.29, "RPBE": -2.49, "PBEsol": -2.26}, {"member": "bare Ru(0001)", "note": "2p3/2 of Si in SiCl4, bonded to 4 Cl; counted from free SiCl4's Si bonded to 4 Cl; its sort is unchecked against measurements", "r²SCAN": -1.82, "RPBE": -2.02, "PBEsol": -1.81}, {"member": "bare Rh(111)", "note": "2p3/2 of Si in SiCl4, bonded to 4 Cl; counted from free SiCl4's Si bonded to 4 Cl; its sort is unchecked against measurements", "r²SCAN": -1.58, "RPBE": -1.76, "PBEsol": -1.58}, {"member": "bare W(110)", "note": "2p3/2 of Si in SiCl4, bonded to 4 Cl; counted from free SiCl4's Si bonded to 4 Cl; its sort is unchecked against measurements", "r²SCAN": -2.0, "RPBE": -2.24, "PBEsol": -2.09}, {"member": "bare Ir(111)", "note": "2p3/2 of Si in SiCl4, bonded to 4 Cl, and to Ir of the surface; counted from free SiCl4's Si bonded to 4 Cl; its sort is unchecked against measurements", "r²SCAN": -3.16, "RPBE": -3.16, "PBEsol": -2.92}], "agreement": {"margin": 0.1, "all methods": {"on_each_member's_sign": {"agree": 5, "disagree": 0}, "on_each_pair's_order": {"agree": 10, "disagree": 0}}, "RPBE against r²SCAN": {"on_each_member's_sign": {"agree": 5, "disagree": 0}, "on_each_pair's_order": {"agree": 10, "disagree": 0}, "mean_difference": -0.164, "mean_absolute_difference_as_percent_of_the_mean_size": 7.6, "mean_absolute_difference_in_changes_between_members_as_percent_of_their_mean_size": 13.8}, "PBEsol against r²SCAN": {"on_each_member's_sign": {"agree": 5, "disagree": 0}, "on_each_pair's_order": {"agree": 10, "disagree": 0}, "mean_difference": 0.038, "mean_absolute_difference_as_percent_of_the_mean_size": 3.4, "mean_absolute_difference_in_changes_between_members_as_percent_of_their_mean_size": 19.0}}}, {"quantity": "Cl 2p3/2 binding energy from the Fermi level, in eV", "methods_and_checks": ["Plane-wave PAW DFT in VASP 6.6.1, as the difference of total energies with and without a core hole, corrected on a surface for the hole's periodic images. Each functional takes the same structure, which r²SCAN+rVV10 in our DFT code relaxed, mostly from a learned potential's proposal. Each element's binding energies are tied to one measured line, so the functionals' agreement on their size shows little, and it's their changes between members that test them. The runs have a frozen core, and on our test molecules r²SCAN's 2p shifts of Al, Si, P and S were on average 6 to 7% larger than all-electron PySCF's, by up to 0.6 eV, and some metals' were off by as large a share or more. A small shift whose initial- and final-state parts nearly cancel can be off by a larger one. A member with unlike atoms of an element gives the sort that its note names. Unless the quantity names an element, that atom can be of another element from one member to the next, as the one that binds comes first. Outside metals each face has its own zero, its vacuum level, so a change of binding energy between faces includes that of their potentials, and spectra wouldn't show it as it stands. Members can differ in their site and coverage, and their own records have the known errors."], "members": [{"member": "bare Mo(110)", "note": "2p3/2 of Cl in SiCl4, bonded to Si, and to Mo of the surface; its sort is unchecked against measurements", "r²SCAN": 200.88, "RPBE": 200.71, "PBEsol": 200.69}, {"member": "bare Ru(0001)", "note": "2p3/2 of Cl in SiCl4, bonded to Si, and to Ru of the surface; its sort is unchecked against measurements", "r²SCAN": 200.74, "RPBE": 200.58, "PBEsol": 200.53}, {"member": "bare Rh(111)", "note": "2p3/2 of Cl in SiCl4, bonded to Si, and to Rh of the surface; its sort is unchecked against measurements", "r²SCAN": 200.5, "RPBE": 200.36, "PBEsol": 200.27}, {"member": "bare W(110)", "note": "2p3/2 of Cl in SiCl4, bonded to Si, and to W of the surface; its sort is unchecked against measurements", "r²SCAN": 200.76, "RPBE": 200.63, "PBEsol": 200.61}, {"member": "bare Ir(111)", "note": "2p3/2 of Cl in SiCl4, bonded to Si, and to Ir of the surface; its sort is unchecked against measurements", "r²SCAN": 198.33, "RPBE": 198.38, "PBEsol": 198.4}], "agreement": {"margin": 0.1, "all methods": {"on_each_member's_sign": {"agree": 5, "disagree": 0}, "on_each_pair's_order": {"agree": 8, "disagree": 0, "too_close_to_tell": 2}}, "RPBE against r²SCAN": {"on_each_member's_sign": {"agree": 5, "disagree": 0}, "on_each_pair's_order": {"agree": 8, "disagree": 0, "too_close_to_tell": 2}, "mean_difference": -0.11, "mean_absolute_difference_as_percent_of_the_mean_size": 0.1, "mean_absolute_difference_in_changes_between_members_as_percent_of_their_mean_size": 8.8}, "PBEsol against r²SCAN": {"on_each_member's_sign": {"agree": 5, "disagree": 0}, "on_each_pair's_order": {"agree": 8, "disagree": 0, "too_close_to_tell": 2}, "mean_difference": -0.142, "mean_absolute_difference_as_percent_of_the_mean_size": 0.1, "mean_absolute_difference_in_changes_between_members_as_percent_of_their_mean_size": 12.3}}}, {"quantity": "shift from free SiCl4's Cl bonded to Si, in eV", "methods_and_checks": ["Plane-wave PAW DFT in VASP 6.6.1, as the difference of total energies with and without a core hole, corrected on a surface for the hole's periodic images. Each functional takes the same structure, which r²SCAN+rVV10 in our DFT code relaxed, mostly from a learned potential's proposal. Each element's binding energies are tied to one measured line, so the functionals' agreement on their size shows little, and it's their changes between members that test them. The runs have a frozen core, and on our test molecules r²SCAN's 2p shifts of Al, Si, P and S were on average 6 to 7% larger than all-electron PySCF's, by up to 0.6 eV, and some metals' were off by as large a share or more. A small shift whose initial- and final-state parts nearly cancel can be off by a larger one. A member with unlike atoms of an element gives the sort that its note names. Unless the quantity names an element, that atom can be of another element from one member to the next, as the one that binds comes first. Outside metals each face has its own zero, its vacuum level, so a change of binding energy between faces includes that of their potentials, and spectra wouldn't show it as it stands. Members can differ in their site and coverage, and their own records have the known errors."], "members": [{"member": "bare Mo(110)", "note": "2p3/2 of Cl in SiCl4, bonded to Si, and to Mo of the surface; counted from free SiCl4's Cl bonded to Si; its sort is unchecked against measurements", "r²SCAN": -1.21, "RPBE": -1.45, "PBEsol": -1.27}, {"member": "bare Ru(0001)", "note": "2p3/2 of Cl in SiCl4, bonded to Si, and to Ru of the surface; counted from free SiCl4's Cl bonded to Si; its sort is unchecked against measurements", "r²SCAN": -0.93, "RPBE": -1.15, "PBEsol": -0.99}, {"member": "bare Rh(111)", "note": "2p3/2 of Cl in SiCl4, bonded to Si, and to Rh of the surface; counted from free SiCl4's Cl bonded to Si; its sort is unchecked against measurements", "r²SCAN": -1.08, "RPBE": -1.27, "PBEsol": -1.14}, {"member": "bare W(110)", "note": "2p3/2 of Cl in SiCl4, bonded to Si, and to W of the surface; counted from free SiCl4's Cl bonded to Si; its sort is unchecked against measurements", "r²SCAN": -1.04, "RPBE": -1.29, "PBEsol": -1.17}, {"member": "bare Ir(111)", "note": "2p3/2 of Cl in SiCl4, bonded to Si, and to Ir of the surface; counted from free SiCl4's Cl bonded to Si; its sort is unchecked against measurements", "r²SCAN": -2.82, "RPBE": -2.87, "PBEsol": -2.65}], "agreement": {"margin": 0.1, "all methods": {"on_each_member's_sign": {"agree": 5, "disagree": 0}, "on_each_pair's_order": {"agree": 8, "disagree": 0, "too_close_to_tell": 2}}, "RPBE against r²SCAN": {"on_each_member's_sign": {"agree": 5, "disagree": 0}, "on_each_pair's_order": {"agree": 9, "disagree": 0, "too_close_to_tell": 1}, "mean_difference": -0.19, "mean_absolute_difference_as_percent_of_the_mean_size": 13.4, "mean_absolute_difference_in_changes_between_members_as_percent_of_their_mean_size": 11.4}, "PBEsol against r²SCAN": {"on_each_member's_sign": {"agree": 5, "disagree": 0}, "on_each_pair's_order": {"agree": 8, "disagree": 0, "too_close_to_tell": 2}, "mean_difference": -0.028, "mean_absolute_difference_as_percent_of_the_mean_size": 6.8, "mean_absolute_difference_in_changes_between_members_as_percent_of_their_mean_size": 15.2}}}, {"quantity": "shift from the substrate's own line, of a surface atom that the species has changed, in eV", "methods_and_checks": ["Plane-wave PAW DFT in VASP 6.6.1, as the difference of total energies with and without a core hole, corrected on a surface for the hole's periodic images. Each functional takes the same structure, which r²SCAN+rVV10 in our DFT code relaxed, mostly from a learned potential's proposal. Each element's binding energies are tied to one measured line, so the functionals' agreement on their size shows little, and it's their changes between members that test them. The runs have a frozen core, and on our test molecules r²SCAN's 2p shifts of Al, Si, P and S were on average 6 to 7% larger than all-electron PySCF's, by up to 0.6 eV, and some metals' were off by as large a share or more. A small shift whose initial- and final-state parts nearly cancel can be off by a larger one. A member with unlike atoms of an element gives the sort that its note names. Unless the quantity names an element, that atom can be of another element from one member to the next, as the one that binds comes first. Outside metals each face has its own zero, its vacuum level, so a change of binding energy between faces includes that of their potentials, and spectra wouldn't show it as it stands. Members can differ in their site and coverage, and their own records have the known errors."], "members": [{"member": "bare Mo(110)", "note": "3d5/2 of surface Mo bonded to 10 Mo, and to Cl of the species; its sort is unchecked against measurements", "r²SCAN": -0.17, "RPBE": -0.18, "PBEsol": -0.17}, {"member": "bare Ru(0001)", "note": "3d5/2 of surface Ru bonded to 9 Ru, and to Cl of the species; its sort is unchecked against measurements", "r²SCAN": -0.33, "RPBE": -0.32, "PBEsol": -0.28}, {"member": "bare Rh(111)", "note": "3d5/2 of surface Rh bonded to 9 Rh, and to Cl of the species; its sort is unchecked against measurements", "r²SCAN": -0.44, "RPBE": -0.45, "PBEsol": -0.43}, {"member": "bare W(110)", "note": "4f7/2 of surface W bonded to 10 W, and to Cl of the species; its sort is unchecked against measurements", "r²SCAN": -0.19, "RPBE": -0.17, "PBEsol": -0.16}, {"member": "bare Ir(111)", "note": "4f7/2 of surface Ir bonded to 9 Ir, and to Si of the species; its sort is unchecked against measurements", "r²SCAN": -0.28, "RPBE": -0.29, "PBEsol": -0.3}], "agreement": {"margin": 0.1, "all methods": {"on_each_member's_sign": {"agree": 5, "disagree": 0}, "on_each_pair's_order": {"agree": 7, "disagree": 0, "too_close_to_tell": 3}}, "RPBE against r²SCAN": {"on_each_member's_sign": {"agree": 5, "disagree": 0}, "on_each_pair's_order": {"agree": 7, "disagree": 0, "too_close_to_tell": 3}, "mean_difference": 0.0, "mean_absolute_difference_as_percent_of_the_mean_size": 4.3, "mean_absolute_difference_in_changes_between_members_as_percent_of_their_mean_size": 11.8}, "PBEsol against r²SCAN": {"on_each_member's_sign": {"agree": 5, "disagree": 0}, "on_each_pair's_order": {"agree": 7, "disagree": 0, "too_close_to_tell": 3}, "mean_difference": 0.014, "mean_absolute_difference_as_percent_of_the_mean_size": 7.8, "mean_absolute_difference_in_changes_between_members_as_percent_of_their_mean_size": 25.0}}}]}